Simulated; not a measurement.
{"formula": "Y5MgRu4", "space_group": "P4/mmm", "property": "optical response and colour of a metal", "method": {"name": "r²SCAN", "program": "dft", "known_error": "In our tests on 21 metals, its reflectance near 633 nm missed the measured one by 4 percentage points in the median, but by 19 to 28 in copper, TiN and AuAl₂, and in an earlier test by 38 in VN."}, "notes": ["The spectrum is that of independent particles, without local fields or spin–orbit coupling. The free electrons' damping isn't calculated, but taken as 0.1 eV. The transitions between bands are smeared by 0.1 eV, and their lifetimes, which would smooth peaks and dips, are left out.", "A reflectance is a flat surface's at normal incidence, and the colour is that of its mirror reflection in daylight. They and ε are means over polarisations. The film is free-standing and has that mean ε, and the sunlight is AM1.5G. The sphere is far smaller than the wavelength, and a value for a range is a mean over photon energy. The dip is the lowest clear local minimum from 390 to 750 nm, and its place is only rough.", "The lowest plasmon is taken as the first energy at which ε₁ rises through zero with an ε₂ under 2, or under 5 if that zero is sharp. The strongest peak of energy loss can lie far higher. Over 8 eV ε₁ often grazes zero, so the plasmon can be many eV wide, and another zero could have counted. Its energy hasn't been tested against measurement."], "values": {"unscreened_plasma_energy_of_free_electrons_eV": 4.99, "polarisation_of_plasmon_and_onset": "none, as they are those of the mean ε", "lowest_plasmon_eV": 11.53, "interband_onset_eV": null, "reflectance_percent": {"450 nm": 42, "550 nm": 46, "633 nm": 53, "650 nm": 55}, "permittivity_at_633_nm": {"ε1": -3.5, "ε2": 13}, "dip_in_reflectance": {"wavelength_nm": 480, "reflectance_percent": 38}, "interband_ε2": {"0.5 eV": 63, "0.75 eV": 24, "1 eV": 15, "1.25 eV": 16, "1.5 eV": 15, "2 eV": 12, "3 eV": 10, "5 eV": 7.7}, "plasmonic_quality_−ε1/ε2_at_633_nm": 0.28, "colour_CIELAB": {"L*": 74, "a*": 4, "b*": 6, "C*": 7}, "sunlight_absorbed_by_an_opaque_piece_percent": 42, "daylight_through_a_10_nm_film_percent": 37, "width_of_hyperbolic_range_eV": 0.0, "absorption_of_a_small_sphere_in_water_um2_per_um3": {"400 to 700 nm": 20, "700 to 1350 nm": 7.4}, "mean_interband_ε2_from_800_to_2500_nm": 22}, "structure": {"cell": {"a": 3.416, "c": 18.303}, "sites": [["Y", "1a", 0, 0, 0], ["Y", "2g", 0, 0, 0.1837], ["Y", "2g", 0, 0, 0.3656], ["Mg", "1d", 0.5, 0.5, 0.5], ["Ru", "2h", 0.5, 0.5, 0.0929], ["Ru", "2h", 0.5, 0.5, 0.281]], "relaxed_in": "r²SCAN", "starting_structure": "a calculated one from the Alexandria database"}, "ground_state": {"method": "r²SCAN", "program": "dft", "energy_above_hull_meV_per_atom": 13, "magnetic_order": "none"}, "notes_on_the_results": {"notes": ["The mean ε₁ first rises through zero at 2.42 eV, but with an ε₂ of 10 that is too damped to count as a plasmon. The lowest zero that is sharp, or has little loss, is the plasmon at 11.53 eV.", "Up to 8 eV, the mean ε₂ of the transitions between bands has a local peak of 14 at 4.4 eV. It is already over 1 at 0.3 eV, the lowest energy that is looked at, so no onset is given. A clear window, in which it stays under 1 just above the plasmon, is looked for only where the plasmon lies under 5 eV.", "Between 0.5 and 5 eV, a small sphere of it in water absorbs with its most prominent peak at 2.48 eV, where its cross-section for each volume is 22 μm² per μm³ and ε is 1.9 + 8.2i for the polarisation that absorbs most. By 5 eV that cross-section has risen further, to 69. The sphere's plasmon needs ε₁ near −3.5 and a small ε₂.", "From 4.07 eV to 4.31 eV, ε₁ is negative for one polarisation and positive for another, and that is the widest of several such stretches. But to count as hyperbolic it has to be larger in size than ε₂ in both, and no such range is 0.05 eV wide. Within that stretch it comes nearest at 4.13 eV, where ε is −0.84 + 14i across c and 0.76 + 14i along c."]}, "run_times": {"this_property": ["r²SCAN single point with independent-particle optics (10 atoms, 324 k-points, 162-point k-mesh for the optics, 172 bands, k·p interpolation between the k-points): 2.0 min on 4 vCPUs (AMD EPYC)."]}}